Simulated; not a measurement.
{"formula": "Ac2AsO2", "space_group": "P-1", "property": "electric field gradients and quadrupole couplings", "method": {"name": "r²SCAN", "program": "dft", "known_error": "In our tests on 74 crystals, 83 quadrupole couplings of various elements lay typically 10% from the measured ones, and within 25% four times in five, though small ones can be far off."}, "notes": ["The gradients are for atoms at rest. Vzz is the tensor's principal value of largest size. A coupling is the size of eQVzz/h, for the isotope's tabulated quadrupole moment Q (Stone, IAEA, INDC(NDS)-0833, 2021). A site's number counts its element's sites in the structure's order.", "We haven't compared a gradient at Ac1 and Ac2 with measurement, so the known error doesn't cover it.", "The values leave out spin–orbit coupling.", "The remaining notes are on the crystal's structure and ground state.", "The gap in r²SCAN is typically 20 to 30% too narrow, by our tests."], "caution": "Some of these results are doubtful; see the notes after them.", "values": {"sites": {"Ac1": {"Vzz_1e21_V_per_m2": -44.2, "asymmetry": 0.45}, "Ac2": {"Vzz_1e21_V_per_m2": -43.7, "asymmetry": 0.83}, "As": {"Vzz_1e21_V_per_m2": 33.1, "asymmetry": 0.05, "Vzz_axis": "towards a neighbouring As", "isotope": "75As", "quadrupole_coupling_size_MHz": 249, "highest_NQR_line_MHz": 125}, "O1": {"Vzz_1e21_V_per_m2": -1.64, "asymmetry": 0.59, "isotope": "17O", "quadrupole_coupling_size_MHz": 1.02, "highest_NQR_line_MHz": 0.287}, "O2": {"Vzz_1e21_V_per_m2": 1.6, "asymmetry": 0.66, "isotope": "17O", "quadrupole_coupling_size_MHz": 0.99, "highest_NQR_line_MHz": 0.277}}}, "structure": {"cell": {"a": 6.475, "b": 6.706, "c": 6.699, "alpha": 60.77, "beta": 63.89, "gamma": 75.75}, "sites": [["Ac", "2i", 0.0005, 0.1735, 0.1936], ["Ac", "2i", 0.3274, 0.5029, 0.3047], ["As", "2i", 0.4541, 0.0237, 0.8201], ["O", "2i", 0.0028, 0.7434, 0.4796], ["O", "2i", 0.2479, 0.5102, 0.9753]], "relaxed_in": "r²SCAN", "starting_structure": "a calculated one from the Alexandria database"}, "ground_state": {"method": "r²SCAN", "program": "dft", "energy_above_hull_meV_per_atom": 38, "magnetic_order": "none"}, "notes_on_the_results": {"notes": ["By Löwdin's projections, As's p orbital along the axis of Vzz holds 0.90 electrons, and the two across it 1.38 each on average. These counts move charge from anions to cations, so they compare only between sites with like neighbours, and to about 0.03 electron. In our tests such counts followed large changes of a gradient, but not always those of about 10%.", "Where the asymmetry is near 1, Vzz's sign and axis say little."]}, "run_times": {"this_property": ["r²SCAN single point with electric field gradients (10 atoms, 6×6×6 k-mesh): 17 s on 16 vCPUs (Intel Xeon).", "r²SCAN single point (10 atoms, 6×6×6 k-mesh): 26 s on 16 vCPUs (Intel Xeon).", "Together these used 11 vCPU-minutes."]}}